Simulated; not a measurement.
{"formula": "La3Au4Si4", "space_group": "Immm", "property": "Bader charges", "method": {"name": "r²SCAN, with Bader's analysis of the density", "program": "our DFT code", "known_error": "In our tests on over 100 crystals, our DFT code's and VASP's mean charges of an element differed by 0.01 e in the median, and by about 0.3 e at most, in perchlorates, where our DFT code's match a calculation with all the electrons."}, "notes": ["Sites are numbered by element in the order of the structure's list, and are given only where an element's atoms differ by 0.05 e or more.", "A Bader charge is not an oxidation state: in a salt it's usually smaller, and in an alloy it also counts how the atoms share the space.", "Our own script averages the atoms' charges, and gives any maximum of the density on a bond between two like atoms of a non-metal or metalloid to those atoms.", "Electrons between the atoms, as in an electride, count as an atom's unless the density has a maximum there.", "The values leave out spin–orbit coupling."], "structure": {"cell": {"a": 4.329, "b": 4.364, "c": 25.173}, "sites": [["La", "2a", 0, 0, 0], ["La", "4j", 0.5, 0, 0.1489], ["Au", "4i", 0, 0, 0.2501], ["Au", "4j", 0.5, 0, 0.4046], ["Si", "4i", 0, 0, 0.4524], ["Si", "4j", 0.5, 0, 0.3066]], "relaxed_in": "r²SCAN", "starting_structure": "a calculated one, made by putting other elements into a structure from the Materials Project or the Crystallography Open Database and relaxing it with the learned potential PET-OMat"}, "values": {"mean_charges_e": {"La": 1.62, "Au": -1.15, "Si": -0.06}, "charges_of_unlike_sites_e": {"Au1": -0.88, "Au2": -1.43, "Si1": -0.35, "Si2": 0.23}, "mean_basin_volumes_Å3": {"La": 21.9, "Au": 24.7, "Si": 18.3}}, "ground_state": {"method": "r²SCAN", "program": "our DFT code", "energy_above_hull_meV_per_atom": 0, "magnetic_order": "none"}, "run_times": {"this_property": ["Our DFT code, r²SCAN single point with Bader charges (11 atoms, 400 k-points): 41 s on 4 vCPUs (AMD EPYC)."]}}